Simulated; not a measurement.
{"formula": "Mg2GaPN4", "space_group": "Pmn2_1", "property": "effective masses", "method": {"name": "r²SCAN without spin–orbit coupling or phonons, as the bare bands' conductivity masses, averaged over each edge's carriers at 300 K", "program": "The DFT code and BoltzTraP2 26.3.1", "known_error": "In our tests against HSE06 with spin–orbit coupling, r²SCAN's mean masses were 8% off for the electrons of 12 semiconductors and 13% off for the holes of nine, which were mostly too light."}, "notes": ["A carrier's mass is the harmonic mean over directions.", "The distance to the next band is the least at one k-point, among the states within 0.1 eV of the edge.", "The remaining notes are on the crystal's structure and ground state.", "The gap in r²SCAN is typically 20 to 30% too narrow, by our tests."], "structure": {"cell": {"a": 6.143, "b": 5.634, "c": 5.075}, "sites": [["Mg", "4b", 0.248, 0.1709, 0], ["Ga", "2a", 0, 0.3542, 0.4932], ["P", "2a", 0, 0.6643, 0.9903], ["N", "2a", 0, 0.3924, 0.1111], ["N", "2a", 0, 0.6552, 0.667], ["N", "4b", 0.2225, 0.8126, 0.089]], "relaxed_in": "r²SCAN", "starting_structure": "a calculated one from the Alexandria database"}, "values": {"electron_mass_mₑ": 0.33, "electron_masses_by_direction_mₑ": {"along a": 0.24, "along b": 0.38, "along c": 0.45}, "electron_density_of_states_mass_mₑ": 0.34, "effective_density_of_conduction_states_at_300_K_per_cm3": 4.9e+18, "conduction_bottom_at": "Γ", "distance_to_the_next_conduction_band_eV": 1.36, "hole_mass_mₑ": 1.8, "hole_masses_by_direction_mₑ": {"along a": 0.72, "along c": 6.4, "along b": 12}, "hole_density_of_states_mass_mₑ": 3.5, "effective_density_of_valence_states_at_300_K_per_cm3": 1.7e+20, "valence_top_at": "Γ", "distance_to_the_next_valence_band_eV": 0.4}, "ground_state": {"method": "r²SCAN", "program": "dft", "energy_above_hull_meV_per_atom": 35, "magnetic_order": "none"}, "run_times": {"this_property": ["r²SCAN single point with band energies (16 atoms, 54 k-points, bands at 63 k-points): 30 s on 4 vCPUs (AMD EPYC).", "r²SCAN single point with band energies, 5 runs (16 atoms, 54 k-points): from 11 s (bands at 199 k-points) to 24 s (bands at 320 k-points) on 16 vCPUs (AMD EPYC), summing to 80 s.", "BoltzTraP2, band interpolation and Boltzmann transport (16 atoms, 3 bands, 608 irreducible k-points): 23 s on 4 vCPUs (AMD EPYC).", "Together these used 25 vCPU-minutes."]}}